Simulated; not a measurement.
{"series": "Gases splitting across Si–O in amorphous MgSiO₃", "what_changes": "the gas", "about": "These values are gathered from the members' own records, and the series may have further members that aren't given here. A pair of members is compared in the methods that have both. The methods disagree on it if two put it in opposite orders, each by more than any stated margin, and it's otherwise too close to tell if one is within that margin. Signs are counted likewise. A percentage is null where the mean size is within the margin. Agreement between methods doesn't show that they're right.", "quantities": [{"quantity": "the lowest top over the free gas, in eV", "methods_and_checks": ["Plane-wave PAW DFT in VASP 6.6.1, at Γ, in periodic amorphous cells with no surface, which a learned potential quenched or annealed and DFT relaxed. The learned potential PET-MAD searched the bonds, and r²SCAN+rVV10 repeated a few. The other methods are single points at its structures. A molecule H–Y splits across a bond M–X, to give M–Y and X–H. It reacts, with no second one to help it, and energies have no zero-point term. A top is a path's highest saddle, and its barrier counts from the lowest minimum found before it, inside the film. A lowest value is among the few bonds that DFT repeated, and a typical one is a mean over about three near the potential's median. Energies over the free gas include the strain of making room in a cell of fixed volume, which a surface would spare, and which can outweigh the bonds' own energies in a dense film or for a large molecule. At a metal, Y usually ends among several cations, of which M is only one and needn't be the nearest, so a film's different bonds can give much the same products. In a silicate X may have no second Si, so that the reaction there cuts no bridge between two Si. These reactions missed our thin check against measurements: the lowest energies of reaction were about 1.1 eV (530%) too low, the measured ones lay between our lowest and typical ones, and one of three orders was wrong. In small molecules all four functionals put such tops about 0.2 eV (15%) under CCSD(T)'s, so their agreement doesn't bound the error. A typical value is also unsure by about 0.2 eV (11 to 27%), from the choice of bonds. In films with a metal, a harder search moved values by up to 0.4 eV (about half their size), and a large molecule's typical ones by far more."], "members": [{"member": "H₂", "r²SCAN+rVV10": 1.6, "r²SCAN": 1.72, "rev-vdW-DF2": 1.56, "PBE0-D3(BJ)": 1.51}, {"member": "NH₃", "note": "M and X stay bonded. The path's own end is only 0.14 eV under its top, so the way on to the products' lowest form may pass higher.", "r²SCAN+rVV10": 0.26, "r²SCAN": 0.54, "rev-vdW-DF2": 0.42, "PBE0-D3(BJ)": 0.23}, {"member": "H₂O", "note": "M and X stay bonded.", "r²SCAN+rVV10": -0.11, "r²SCAN": 0.13, "rev-vdW-DF2": 0.1, "PBE0-D3(BJ)": -0.01}, {"member": "HF", "note": "Of the 7 bonds studied, the molecule splits at another bond first at 3. By the potential, the molecule splits at another bond first at 4 of 24 random bonds, so it may have easier ways to react. M and X stay bonded.", "r²SCAN+rVV10": -0.32, "r²SCAN": -0.15, "rev-vdW-DF2": -0.17, "PBE0-D3(BJ)": -0.18}, {"member": "HCl", "note": "Of the 7 bonds studied, the molecule splits at another bond first at 4 and falls apart with no barrier once it's put there at 3. The lowest start with no barrier lies about 1.4 eV over the free gas, in r²SCAN+rVV10."}, {"member": "HBr", "note": "Of the 6 bonds studied, the molecule falls apart with no barrier once it's put there at 2 and splits at another bond first at 2. The lowest start with no barrier lies about 2.7 eV over the free gas, in r²SCAN+rVV10. By the potential, the molecule splits at another bond first at 7 of 24 random bonds, so it may have easier ways to react. The path's stretches weren't all joined by saddles' own descents, so it may have a further hump.", "r²SCAN+rVV10": 1.06, "r²SCAN": 1.46, "rev-vdW-DF2": 1.21, "PBE0-D3(BJ)": 0.95}], "agreement": {"margin": 0.1, "all methods": {"on_each_member's_sign": {"agree": 4, "disagree": 1}, "on_each_pair's_order": {"agree": 10, "disagree": 0}}, "r²SCAN against r²SCAN+rVV10": {"on_each_member's_sign": {"agree": 4, "disagree": 1}, "on_each_pair's_order": {"agree": 10, "disagree": 0}, "mean_difference": 0.242, "mean_absolute_difference_as_percent_of_the_mean_size": 36.1, "mean_absolute_difference_in_changes_between_members_as_percent_of_their_mean_size": 13.4}, "rev-vdW-DF2 against r²SCAN+rVV10": {"on_each_member's_sign": {"agree": 4, "disagree": 0, "too_close_to_tell": 1}, "on_each_pair's_order": {"agree": 10, "disagree": 0}, "mean_difference": 0.126, "mean_absolute_difference_as_percent_of_the_mean_size": 21.2, "mean_absolute_difference_in_changes_between_members_as_percent_of_their_mean_size": 10.2}, "PBE0-D3(BJ) against r²SCAN+rVV10": {"on_each_member's_sign": {"agree": 4, "disagree": 0, "too_close_to_tell": 1}, "on_each_pair's_order": {"agree": 10, "disagree": 0}, "mean_difference": 0.002, "mean_absolute_difference_as_percent_of_the_mean_size": 14.0, "mean_absolute_difference_in_changes_between_members_as_percent_of_their_mean_size": 13.8}}}, {"quantity": "the barrier at the bond with the lowest top, in eV", "methods_and_checks": ["Plane-wave PAW DFT in VASP 6.6.1, at Γ, in periodic amorphous cells with no surface, which a learned potential quenched or annealed and DFT relaxed. The learned potential PET-MAD searched the bonds, and r²SCAN+rVV10 repeated a few. The other methods are single points at its structures. A molecule H–Y splits across a bond M–X, to give M–Y and X–H. It reacts, with no second one to help it, and energies have no zero-point term. A top is a path's highest saddle, and its barrier counts from the lowest minimum found before it, inside the film. A lowest value is among the few bonds that DFT repeated, and a typical one is a mean over about three near the potential's median. Energies over the free gas include the strain of making room in a cell of fixed volume, which a surface would spare, and which can outweigh the bonds' own energies in a dense film or for a large molecule. At a metal, Y usually ends among several cations, of which M is only one and needn't be the nearest, so a film's different bonds can give much the same products. In a silicate X may have no second Si, so that the reaction there cuts no bridge between two Si. These reactions missed our thin check against measurements: the lowest energies of reaction were about 1.1 eV (530%) too low, the measured ones lay between our lowest and typical ones, and one of three orders was wrong. In small molecules all four functionals put such tops about 0.2 eV (15%) under CCSD(T)'s, so their agreement doesn't bound the error. A typical value is also unsure by about 0.2 eV (11 to 27%), from the choice of bonds. In films with a metal, a harder search moved values by up to 0.4 eV (about half their size), and a large molecule's typical ones by far more."], "members": [{"member": "H₂", "r²SCAN+rVV10": 1.69, "r²SCAN": 1.7, "rev-vdW-DF2": 1.61, "PBE0-D3(BJ)": 1.64}, {"member": "NH₃", "note": "M and X stay bonded. The path's own end is only 0.14 eV under its top, so the way on to the products' lowest form may pass higher.", "r²SCAN+rVV10": 1.49, "r²SCAN": 1.48, "rev-vdW-DF2": 1.54, "PBE0-D3(BJ)": 1.43}, {"member": "H₂O", "note": "M and X stay bonded.", "r²SCAN+rVV10": 0.49, "r²SCAN": 0.48, "rev-vdW-DF2": 0.5, "PBE0-D3(BJ)": 0.49}, {"member": "HF", "note": "Of the 7 bonds studied, the molecule splits at another bond first at 3. By the potential, the molecule splits at another bond first at 4 of 24 random bonds, so it may have easier ways to react. A rearrangement of the film's own is taken out of it. M and X stay bonded. ", "r²SCAN+rVV10": 0.58, "r²SCAN": 0.57, "rev-vdW-DF2": 0.58, "PBE0-D3(BJ)": 0.54}, {"member": "HCl", "note": "Of the 7 bonds studied, the molecule splits at another bond first at 4 and falls apart with no barrier once it's put there at 3."}, {"member": "HBr", "note": "Of the 6 bonds studied, the molecule falls apart with no barrier once it's put there at 2 and splits at another bond first at 2. By the potential, the molecule splits at another bond first at 7 of 24 random bonds, so it may have easier ways to react. The path's stretches weren't all joined by saddles' own descents, so it may have a further hump.", "r²SCAN+rVV10": 0.04, "r²SCAN": 0.04, "rev-vdW-DF2": 0.04, "PBE0-D3(BJ)": 0.04}], "agreement": {"margin": 0.1, "all methods": {"on_each_member's_sign": {"agree": 4, "disagree": 0, "too_close_to_tell": 1}, "on_each_pair's_order": {"agree": 8, "disagree": 0, "too_close_to_tell": 2}}, "r²SCAN against r²SCAN+rVV10": {"on_each_member's_sign": {"agree": 4, "disagree": 0, "too_close_to_tell": 1}, "on_each_pair's_order": {"agree": 9, "disagree": 0, "too_close_to_tell": 1}, "mean_difference": -0.004, "mean_absolute_difference_as_percent_of_the_mean_size": 0.9, "mean_absolute_difference_in_changes_between_members_as_percent_of_their_mean_size": 1.2}, "rev-vdW-DF2 against r²SCAN+rVV10": {"on_each_member's_sign": {"agree": 4, "disagree": 0, "too_close_to_tell": 1}, "on_each_pair's_order": {"agree": 8, "disagree": 0, "too_close_to_tell": 2}, "mean_difference": -0.004, "mean_absolute_difference_as_percent_of_the_mean_size": 3.3, "mean_absolute_difference_in_changes_between_members_as_percent_of_their_mean_size": 6.3}, "PBE0-D3(BJ) against r²SCAN+rVV10": {"on_each_member's_sign": {"agree": 4, "disagree": 0, "too_close_to_tell": 1}, "on_each_pair's_order": {"agree": 9, "disagree": 0, "too_close_to_tell": 1}, "mean_difference": -0.03, "mean_absolute_difference_as_percent_of_the_mean_size": 3.5, "mean_absolute_difference_in_changes_between_members_as_percent_of_their_mean_size": 4.0}}}, {"quantity": "the lowest energy of reaction, in eV", "methods_and_checks": ["Plane-wave PAW DFT in VASP 6.6.1, at Γ, in periodic amorphous cells with no surface, which a learned potential quenched or annealed and DFT relaxed. The learned potential PET-MAD searched the bonds, and r²SCAN+rVV10 repeated a few. The other methods are single points at its structures. A molecule H–Y splits across a bond M–X, to give M–Y and X–H. It reacts, with no second one to help it, and energies have no zero-point term. A top is a path's highest saddle, and its barrier counts from the lowest minimum found before it, inside the film. A lowest value is among the few bonds that DFT repeated, and a typical one is a mean over about three near the potential's median. Energies over the free gas include the strain of making room in a cell of fixed volume, which a surface would spare, and which can outweigh the bonds' own energies in a dense film or for a large molecule. At a metal, Y usually ends among several cations, of which M is only one and needn't be the nearest, so a film's different bonds can give much the same products. In a silicate X may have no second Si, so that the reaction there cuts no bridge between two Si. These reactions missed our thin check against measurements: the lowest energies of reaction were about 1.1 eV (530%) too low, the measured ones lay between our lowest and typical ones, and one of three orders was wrong. In small molecules all four functionals put such tops about 0.2 eV (15%) under CCSD(T)'s, so their agreement doesn't bound the error. A typical value is also unsure by about 0.2 eV (11 to 27%), from the choice of bonds. In films with a metal, a harder search moved values by up to 0.4 eV (about half their size), and a large molecule's typical ones by far more."], "members": [{"member": "H₂", "r²SCAN+rVV10": 0.35, "r²SCAN": 0.46, "rev-vdW-DF2": 0.21, "PBE0-D3(BJ)": 0.28}, {"member": "NH₃", "note": "M and X stay bonded.", "r²SCAN+rVV10": -0.15, "r²SCAN": 0.12, "rev-vdW-DF2": 0.02, "PBE0-D3(BJ)": -0.23}, {"member": "H₂O", "r²SCAN+rVV10": -0.96, "r²SCAN": -0.75, "rev-vdW-DF2": -0.64, "PBE0-D3(BJ)": -0.93}, {"member": "HF", "r²SCAN+rVV10": -1.26, "r²SCAN": -1.07, "rev-vdW-DF2": -1.2, "PBE0-D3(BJ)": -1.05}, {"member": "HCl", "r²SCAN+rVV10": 0.15, "r²SCAN": 0.48, "rev-vdW-DF2": 0.46, "PBE0-D3(BJ)": 0.1}, {"member": "HBr", "note": "M and X stay bonded.", "r²SCAN+rVV10": 0.47, "r²SCAN": 0.85, "rev-vdW-DF2": 0.65, "PBE0-D3(BJ)": 0.31}], "agreement": {"margin": 0.1, "all methods": {"on_each_member's_sign": {"agree": 4, "disagree": 1, "too_close_to_tell": 1}, "on_each_pair's_order": {"agree": 13, "disagree": 1, "too_close_to_tell": 1}}, "r²SCAN against r²SCAN+rVV10": {"on_each_member's_sign": {"agree": 5, "disagree": 1}, "on_each_pair's_order": {"agree": 14, "disagree": 0, "too_close_to_tell": 1}, "mean_difference": 0.248, "mean_absolute_difference_as_percent_of_the_mean_size": 44.6, "mean_absolute_difference_in_changes_between_members_as_percent_of_their_mean_size": 14.2}, "rev-vdW-DF2 against r²SCAN+rVV10": {"on_each_member's_sign": {"agree": 5, "disagree": 0, "too_close_to_tell": 1}, "on_each_pair's_order": {"agree": 14, "disagree": 1}, "mean_difference": 0.15, "mean_absolute_difference_as_percent_of_the_mean_size": 35.3, "mean_absolute_difference_in_changes_between_members_as_percent_of_their_mean_size": 23.8}, "PBE0-D3(BJ) against r²SCAN+rVV10": {"on_each_member's_sign": {"agree": 5, "disagree": 0, "too_close_to_tell": 1}, "on_each_pair's_order": {"agree": 14, "disagree": 0, "too_close_to_tell": 1}, "mean_difference": -0.02, "mean_absolute_difference_as_percent_of_the_mean_size": 18.0, "mean_absolute_difference_in_changes_between_members_as_percent_of_their_mean_size": 17.1}}}, {"quantity": "a typical top over the free gas, in eV", "methods_and_checks": ["Plane-wave PAW DFT in VASP 6.6.1, at Γ, in periodic amorphous cells with no surface, which a learned potential quenched or annealed and DFT relaxed. The learned potential PET-MAD searched the bonds, and r²SCAN+rVV10 repeated a few. The other methods are single points at its structures. A molecule H–Y splits across a bond M–X, to give M–Y and X–H. It reacts, with no second one to help it, and energies have no zero-point term. A top is a path's highest saddle, and its barrier counts from the lowest minimum found before it, inside the film. A lowest value is among the few bonds that DFT repeated, and a typical one is a mean over about three near the potential's median. Energies over the free gas include the strain of making room in a cell of fixed volume, which a surface would spare, and which can outweigh the bonds' own energies in a dense film or for a large molecule. At a metal, Y usually ends among several cations, of which M is only one and needn't be the nearest, so a film's different bonds can give much the same products. In a silicate X may have no second Si, so that the reaction there cuts no bridge between two Si. These reactions missed our thin check against measurements: the lowest energies of reaction were about 1.1 eV (530%) too low, the measured ones lay between our lowest and typical ones, and one of three orders was wrong. In small molecules all four functionals put such tops about 0.2 eV (15%) under CCSD(T)'s, so their agreement doesn't bound the error. A typical value is also unsure by about 0.2 eV (11 to 27%), from the choice of bonds. In films with a metal, a harder search moved values by up to 0.4 eV (about half their size), and a large molecule's typical ones by far more."], "members": [{"member": "H₂", "note": "It's over 3 bonds. A doubt at one of them: The path's stretches weren't all joined by saddles' own descents, so it may have a further hump. A doubt at one of them: The path's own end is only 0.12 eV under its top, so the way on to the products' lowest form may pass higher.", "r²SCAN+rVV10": 2.5, "r²SCAN": 2.62, "rev-vdW-DF2": 2.52, "PBE0-D3(BJ)": 2.43}, {"member": "NH₃", "note": "It's over 3 bonds. M and X stay bonded at 1 of them.", "r²SCAN+rVV10": 2.57, "r²SCAN": 2.86, "rev-vdW-DF2": 2.67, "PBE0-D3(BJ)": 2.5}, {"member": "H₂O", "note": "It's over 3 bonds. M and X stay bonded at 3 of them.", "r²SCAN+rVV10": 1.26, "r²SCAN": 1.5, "rev-vdW-DF2": 1.38, "PBE0-D3(BJ)": 1.34}, {"member": "HF", "note": "It's over 3 bonds. The potential found a path of this reaction's own at only 11 of 24 random bonds. M and X stay bonded at 1 of them. A doubt at one of them: The path's stretches weren't all joined by saddles' own descents, so it may have a further hump.", "r²SCAN+rVV10": 1.32, "r²SCAN": 1.52, "rev-vdW-DF2": 1.43, "PBE0-D3(BJ)": 1.48}, {"member": "HCl", "note": "Of the 3 typical bonds studied, the molecule splits at another bond first at 2 and falls apart with no barrier once it's put there at 1."}, {"member": "HBr", "note": "Of the 3 typical bonds studied, the molecule falls apart with no barrier once it's put there at 2 and splits at another bond first at 1."}], "agreement": {"margin": 0.1, "all methods": {"on_each_member's_sign": {"agree": 4, "disagree": 0}, "on_each_pair's_order": {"agree": 4, "disagree": 0, "too_close_to_tell": 2}}, "r²SCAN against r²SCAN+rVV10": {"on_each_member's_sign": {"agree": 4, "disagree": 0}, "on_each_pair's_order": {"agree": 4, "disagree": 0, "too_close_to_tell": 2}, "mean_difference": 0.213, "mean_absolute_difference_as_percent_of_the_mean_size": 11.1, "mean_absolute_difference_in_changes_between_members_as_percent_of_their_mean_size": 10.8}, "rev-vdW-DF2 against r²SCAN+rVV10": {"on_each_member's_sign": {"agree": 4, "disagree": 0}, "on_each_pair's_order": {"agree": 4, "disagree": 0, "too_close_to_tell": 2}, "mean_difference": 0.0875, "mean_absolute_difference_as_percent_of_the_mean_size": 4.6, "mean_absolute_difference_in_changes_between_members_as_percent_of_their_mean_size": 6.1}, "PBE0-D3(BJ) against r²SCAN+rVV10": {"on_each_member's_sign": {"agree": 4, "disagree": 0}, "on_each_pair's_order": {"agree": 4, "disagree": 0, "too_close_to_tell": 2}, "mean_difference": 0.025, "mean_absolute_difference_as_percent_of_the_mean_size": 5.0, "mean_absolute_difference_in_changes_between_members_as_percent_of_their_mean_size": 16.4}}}, {"quantity": "a typical barrier, in eV", "methods_and_checks": ["Plane-wave PAW DFT in VASP 6.6.1, at Γ, in periodic amorphous cells with no surface, which a learned potential quenched or annealed and DFT relaxed. The learned potential PET-MAD searched the bonds, and r²SCAN+rVV10 repeated a few. The other methods are single points at its structures. A molecule H–Y splits across a bond M–X, to give M–Y and X–H. It reacts, with no second one to help it, and energies have no zero-point term. A top is a path's highest saddle, and its barrier counts from the lowest minimum found before it, inside the film. A lowest value is among the few bonds that DFT repeated, and a typical one is a mean over about three near the potential's median. Energies over the free gas include the strain of making room in a cell of fixed volume, which a surface would spare, and which can outweigh the bonds' own energies in a dense film or for a large molecule. At a metal, Y usually ends among several cations, of which M is only one and needn't be the nearest, so a film's different bonds can give much the same products. In a silicate X may have no second Si, so that the reaction there cuts no bridge between two Si. These reactions missed our thin check against measurements: the lowest energies of reaction were about 1.1 eV (530%) too low, the measured ones lay between our lowest and typical ones, and one of three orders was wrong. In small molecules all four functionals put such tops about 0.2 eV (15%) under CCSD(T)'s, so their agreement doesn't bound the error. A typical value is also unsure by about 0.2 eV (11 to 27%), from the choice of bonds. In films with a metal, a harder search moved values by up to 0.4 eV (about half their size), and a large molecule's typical ones by far more."], "members": [{"member": "H₂", "note": "It's over 3 bonds. A doubt at one of them: The path's stretches weren't all joined by saddles' own descents, so it may have a further hump. A doubt at one of them: The path's own end is only 0.12 eV under its top, so the way on to the products' lowest form may pass higher.", "r²SCAN+rVV10": 2.06, "r²SCAN": 2.07, "rev-vdW-DF2": 1.98, "PBE0-D3(BJ)": 2.05}, {"member": "NH₃", "note": "It's over 3 bonds. A rearrangement of the film's own is taken out of it. M and X stay bonded at 1 of them. ", "r²SCAN+rVV10": 2.47, "r²SCAN": 2.48, "rev-vdW-DF2": 2.36, "PBE0-D3(BJ)": 2.42}, {"member": "H₂O", "note": "It's over 3 bonds. M and X stay bonded at 3 of them.", "r²SCAN+rVV10": 2.24, "r²SCAN": 2.24, "rev-vdW-DF2": 2.16, "PBE0-D3(BJ)": 2.22}, {"member": "HF", "note": "It's over 3 bonds. The potential found a path of this reaction's own at only 11 of 24 random bonds. M and X stay bonded at 1 of them. A doubt at one of them: The path's stretches weren't all joined by saddles' own descents, so it may have a further hump.", "r²SCAN+rVV10": 1.4, "r²SCAN": 1.41, "rev-vdW-DF2": 1.33, "PBE0-D3(BJ)": 1.42}, {"member": "HCl", "note": "Of the 3 typical bonds studied, the molecule splits at another bond first at 2 and falls apart with no barrier once it's put there at 1."}, {"member": "HBr", "note": "Of the 3 typical bonds studied, the molecule falls apart with no barrier once it's put there at 2 and splits at another bond first at 1."}], "agreement": {"margin": 0.1, "all methods": {"on_each_member's_sign": {"agree": 4, "disagree": 0}, "on_each_pair's_order": {"agree": 6, "disagree": 0}}, "r²SCAN against r²SCAN+rVV10": {"on_each_member's_sign": {"agree": 4, "disagree": 0}, "on_each_pair's_order": {"agree": 6, "disagree": 0}, "mean_difference": 0.0075, "mean_absolute_difference_as_percent_of_the_mean_size": 0.4, "mean_absolute_difference_in_changes_between_members_as_percent_of_their_mean_size": 0.9}, "rev-vdW-DF2 against r²SCAN+rVV10": {"on_each_member's_sign": {"agree": 4, "disagree": 0}, "on_each_pair's_order": {"agree": 6, "disagree": 0}, "mean_difference": -0.085, "mean_absolute_difference_as_percent_of_the_mean_size": 4.2, "mean_absolute_difference_in_changes_between_members_as_percent_of_their_mean_size": 3.5}, "PBE0-D3(BJ) against r²SCAN+rVV10": {"on_each_member's_sign": {"agree": 4, "disagree": 0}, "on_each_pair's_order": {"agree": 6, "disagree": 0}, "mean_difference": -0.015, "mean_absolute_difference_as_percent_of_the_mean_size": 1.2, "mean_absolute_difference_in_changes_between_members_as_percent_of_their_mean_size": 6.5}}}, {"quantity": "a typical energy of reaction, in eV", "methods_and_checks": ["Plane-wave PAW DFT in VASP 6.6.1, at Γ, in periodic amorphous cells with no surface, which a learned potential quenched or annealed and DFT relaxed. The learned potential PET-MAD searched the bonds, and r²SCAN+rVV10 repeated a few. The other methods are single points at its structures. A molecule H–Y splits across a bond M–X, to give M–Y and X–H. It reacts, with no second one to help it, and energies have no zero-point term. A top is a path's highest saddle, and its barrier counts from the lowest minimum found before it, inside the film. A lowest value is among the few bonds that DFT repeated, and a typical one is a mean over about three near the potential's median. Energies over the free gas include the strain of making room in a cell of fixed volume, which a surface would spare, and which can outweigh the bonds' own energies in a dense film or for a large molecule. At a metal, Y usually ends among several cations, of which M is only one and needn't be the nearest, so a film's different bonds can give much the same products. In a silicate X may have no second Si, so that the reaction there cuts no bridge between two Si. These reactions missed our thin check against measurements: the lowest energies of reaction were about 1.1 eV (530%) too low, the measured ones lay between our lowest and typical ones, and one of three orders was wrong. In small molecules all four functionals put such tops about 0.2 eV (15%) under CCSD(T)'s, so their agreement doesn't bound the error. A typical value is also unsure by about 0.2 eV (11 to 27%), from the choice of bonds. In films with a metal, a harder search moved values by up to 0.4 eV (about half their size), and a large molecule's typical ones by far more."], "members": [{"member": "H₂", "note": "It's over 3 bonds.", "r²SCAN+rVV10": 1.73, "r²SCAN": 1.84, "rev-vdW-DF2": 1.78, "PBE0-D3(BJ)": 1.59}, {"member": "NH₃", "note": "It's over 3 bonds. A rearrangement of the film's own is taken out of it. M and X stay bonded at 1 of them.", "r²SCAN+rVV10": 1.67, "r²SCAN": 1.95, "rev-vdW-DF2": 1.88, "PBE0-D3(BJ)": 1.57}, {"member": "H₂O", "note": "It's over 3 bonds. M and X stay bonded at 3 of them.", "r²SCAN+rVV10": 0.64, "r²SCAN": 0.88, "rev-vdW-DF2": 0.74, "PBE0-D3(BJ)": 0.7}, {"member": "HF", "note": "It's over 3 bonds. The potential found a path of this reaction's own at only 11 of 24 random bonds. M and X stay bonded at 1 of them. ", "r²SCAN+rVV10": -0.4, "r²SCAN": -0.21, "rev-vdW-DF2": -0.26, "PBE0-D3(BJ)": -0.23}, {"member": "HCl", "note": "It's over 3 bonds. The potential found a path of this reaction's own at only 7 of 24 random bonds.", "r²SCAN": 1.46, "rev-vdW-DF2": 1.3, "PBE0-D3(BJ)": 1.02}, {"member": "HBr", "note": "It's over 3 bonds. The potential found a path of this reaction's own at only 7 of 24 random bonds. M and X stay bonded at 1 of them. A doubt at one of them: With the gas taken from the path's start, the film relaxes to a form 0.11 eV over its first, so energies over the bare film may be too high by as much.", "r²SCAN+rVV10": 1.37, "r²SCAN": 1.76, "rev-vdW-DF2": 1.57}]}]}